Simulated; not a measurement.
{"formula": "Y7SiS5", "space_group": "Cmcm", "property": "plasma frequency and Fermi velocity", "method": {"name": "r²SCAN", "program": "The DFT code and BoltzTraP2 26.3.1", "known_error": "In our tests on 28 metals, its plasma frequencies missed the measured ones by 13% in the median and were mostly too high, most of all in the magnets Fe and FeSn, at 1.7 and 2.6 times the measured."}, "notes": ["BoltzTraP2 interpolated the bands from 1251 irreducible k-points. The sums over the Fermi surface are at 300 K, without spin–orbit coupling. The plasma frequency is Drude's, unscreened. All electrons are taken to have one mean free path λ, which isn't calculated. Correlations that make electrons heavier are left out."], "structure": {"cell": {"a": 3.939, "b": 12.801, "c": 23.115}, "sites": [["Y", "4c", 0, 0.4661, 0.25], ["Y", "8f", 0, 0.0944, 0.615], ["Y", "8f", 0, 0.1865, 0.1784], ["Y", "8f", 0, 0.3616, 0.5371], ["Si", "4c", 0, 0.8045, 0.25], ["S", "4a", 0, 0, 0], ["S", "8f", 0, 0.2747, 0.0712], ["S", "8f", 0, 0.4527, 0.642]], "relaxed_in": "r²SCAN", "starting_structure": "a calculated one from the Alexandria database"}, "values": {"plasma_frequency_eV": 2.4, "rms_fermi_velocity_1e5_m_per_s": 3.19, "resistivity_times_mean_free_path_1e-16_ohm_m2": 29.4, "lowest_plasma_frequency_eV": 2.0, "highest_plasma_frequency_eV": 2.64, "resistivity_times_mean_free_path_along_best_axis_1e-16_ohm_m2": 26.3, "resistivity_times_mean_free_path_along_worst_axis_1e-16_ohm_m2": 37.6}, "ground_state": {"method": "r²SCAN", "program": "dft", "energy_above_hull_meV_per_atom": 22, "magnetic_order": "none"}, "notes_on_the_results": {"notes": ["The plasma frequency is 2.64 eV along b, 2.53 along a and 2.00 along c, with a root mean square of 2.40. On their own k-mesh, these sums have 0.49 states per eV and atom at the Fermi level.", "The resistivity times λ is 26.3 × 10⁻¹⁶ Ω m² along a, 26.8 along b and 37.6 along c, with a harmonic mean of 29.4."]}, "run_times": {"this_property": ["r²SCAN single point with band energies, 9 runs (26 atoms, 80 k-points): from 23 s (bands at 44 k-points) to 2.5 min (bands at 1,251 k-points) on 16 vCPUs (AMD EPYC), summing to 9.6 min.", "BoltzTraP2, band interpolation and Boltzmann transport, 5 runs (26 atoms, 10 bands): from 3 s (44 irreducible k-points) to 12 s (1,251 irreducible k-points) on 4 vCPUs (AMD EPYC), summing to 26 s.", "Together these used 2.6 vCPU-hours."]}}